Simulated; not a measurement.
{"material": "amorphous C₈₅Si₁₀H₅ at 2.803 g/cm³", "nominal_atomic_percent": {"C": 85.0, "H": 5.0, "Si": 10.0}, "how_its_cells_were_made": "Learned potentials (NEPs) cooled 6 melts of about 104 atoms (starting temperature 4000 K) at 140 to 560 K/ps, at the stated density. Of several coolings of each, the amorphous one of lowest energy was annealed by the learned potential PET-MAD. The amorphous ones were 5 from NEP89. VASP, in r²SCAN+rVV10 without spin, then relaxed each glass's atoms at 0 K. Springs hindered gas molecules from forming while it was hot. The density is an input. So fast a quench leaves far more dangling bonds than a real film has, and the composition may really crystallise or unmix.", "remarks": ["Some of these results are doubtful; see the notes after them."], "cell": "Number 3 of 5. One cell's values scatter about the glass's.", "atoms_in_the_cell": {"C": 88, "H": 4, "Si": 11}, "structure": {"method": "A learned potential's quench, last relaxed in r²SCAN+rVV10 by our DFT code.", "cubic_cell_side_angstrom": 9.328, "positions_angstrom": {"C": [[5.81, 0.73, 5.52], [9.31, 8.19, 0.8], [5.42, 5.82, 4.27], [3.09, 4.17, 1.55], [3.28, 2.71, 0.97], [2.56, 5.92, 5.67], [8.85, 1.85, 0.56], [1.36, 8.4, 7.44], [5.74, 5.08, 5.63], [5.14, 7.29, 4.64], [0.69, 4.13, 1.5], [2.94, 5.37, 4.25], [0.6, 5.95, 4.22], [5.71, 3.02, 4.26], [5.48, 6.86, 0.32], [1.85, 4.55, 2.27], [0.71, 2.57, 1.27], [3.04, 5.64, 8.32], [1.86, 3.81, 7.2], [4.14, 3.29, 9.08], [7.89, 4.92, 1.49], [4.19, 2.21, 8.0], [3.04, 8.33, 2.79], [6.03, 5.71, 6.97], [1.04, 6.14, 5.54], [7.9, 6.69, 8.93], [4.42, 1.0, 8.63], [6.59, 5.7, 3.26], [5.45, 4.35, 1.57], [0.72, 4.82, 0.1], [6.8, 1.63, 6.04], [8.82, 4.33, 2.25], [4.78, 7.32, 1.39], [4.25, 1.36, 3.02], [3.1, 4.4, 9.19], [6.43, 0.06, 4.23], [7.21, 7.69, 2.05], [4.05, 1.64, 1.62], [4.17, 5.21, 3.6], [6.96, 8.94, 0.39], [1.92, 2.4, 0.32], [8.25, 5.23, 0.09], [1.78, 3.75, 8.76], [5.73, 8.16, 2.23], [5.54, 3.73, 0.23], [4.36, 8.17, 7.3], [1.23, 8.18, 1.4], [8.44, 0.97, 1.85], [2.45, 2.69, 6.33], [9.08, 7.54, 8.9], [6.86, 7.34, 0.44], [4.0, 9.26, 3.51], [7.65, 6.71, 3.06], [1.34, 0.77, 3.22], [2.01, 1.09, 4.45], [7.9, 9.13, 4.56], [1.78, 6.3, 9.03], [7.06, 0.36, 8.42], [1.62, 1.14, 8.87], [5.87, 0.12, 1.32], [3.39, 7.51, 1.56], [0.16, 6.2, 6.76], [6.68, 2.93, 6.41], [0.32, 1.68, 2.58], [0.87, 7.04, 8.04], [0.27, 1.03, 8.91], [7.68, 3.38, 7.41], [6.58, 4.98, 2.12], [1.64, 2.21, 5.24], [0.19, 2.76, 5.25], [2.65, 5.08, 6.97], [2.29, 0.05, 8.13], [1.73, 5.25, 3.46], [2.2, 7.26, 0.86], [4.32, 1.3, 5.42], [3.7, 2.15, 6.61], [6.83, 2.75, 3.53], [8.87, 8.17, 4.37], [5.91, 3.75, 5.52], [1.73, 8.95, 2.5], [4.28, 4.6, 2.26], [4.58, 2.12, 4.13], [8.15, 8.85, 1.4], [8.82, 6.87, 3.8], [4.73, 0.86, 0.74], [3.31, 0.25, 4.84], [5.35, 8.45, 3.66], [3.64, 9.23, 8.02]], "H": [[1.67, 8.28, 6.4], [0.5, 8.41, 4.84], [5.94, 7.46, 5.37], [2.85, 7.51, 3.52]], "Si": [[6.11, 8.88, 7.04], [8.69, 3.06, 3.59], [8.92, 9.24, 7.69], [6.74, 4.6, 8.36], [7.56, 6.87, 7.05], [7.33, 2.2, 8.84], [0.0, 4.05, 6.69], [8.53, 1.13, 5.75], [3.59, 7.73, 5.66], [4.68, 6.54, 8.06], [6.75, 1.19, 2.64]]}}, "density": {"method": "It's an input.", "g_per_cm3": 2.8}, "pressure": {"method": "The static pressure at that density, in r²SCAN+rVV10 by our DFT code.", "known_error": "It was within 1.5 GPa of VASP's in 19 films. It depends on the quench, and isn't a prediction of a deposited film's stress.", "gpa": 0.4}, "thermal_conductivity": {"method": "Calculated by the harmonic theory of Allen and Feldman, in r²SCAN+rVV10 without spin, by our plane-wave PAW DFT code. That relaxed the cell's atoms again at its volume, to 0.003 eV/Å, and found its force constants by perturbation theory, at 500 eV and the k-point (¼, ¼, ¼). They were interpolated to 4×4×4 wavevectors. The long-ranged forces of the Born charges are left out in this cell, where the filled and empty levels at that k-point, which may be a defect's, lie within 0.5 eV, and the levels there are smeared by 0.05 eV. A mode's diffusivity sums its couplings to the others by the heat flux, and we gave that sum's delta function a Gaussian's standard deviation of 2.5 meV, which is four spacings of the lower half of the modes. The modes have Bose–Einstein statistics, and the structure is frozen at every temperature. Anharmonicity, the long free paths of sound waves, any electrons' heat and a film's interfaces are left out.", "known_error": "It failed its check, and can read far too low. For 17 films of silicon nitride, silicon and carbon at room temperature, it gave a median 0.7 of the measured value, and 0.4 to 1.0 for eight in ten. It told them apart no better than one constant does. Hydrogenated silicon came out at a third of the measured value, and a bulk diamond-like carbon at under a tenth. Three carbon films read 0.8 to 1.5 at room temperature, and 0.4 to 0.9 at 100 K.", "cautions": ["Some of these results are doubtful; see the notes after them."], "at_300_k_w_per_m_k": 1.61, "along_x_y_and_z_at_300_k_w_per_m_k": [1.78, 1.39, 1.67], "by_temperature_w_per_m_k": {"100 K": 0.451, "150 K": 0.804, "200 K": 1.12, "250 K": 1.39, "300 K": 1.61, "400 K": 1.93, "500 K": 2.13, "600 K": 2.26}, "notes_on_the_results": {"cautions": ["In this cell, halving or doubling the Gaussian changes the value at 300 K by 10%.", "In this cell, halving or doubling the Gaussian changes the value at 100 K by 30%."]}}, "notes_on_the_results": {"remarks": ["1 of the 6 melts ended with crystallites or stacked layers, and is left out."]}, "run_times": ["r²SCAN+rVV10 relaxation, perturbation theory and Allen–Feldman sums in our DFT code (103 atoms): 388 s on 16 vCPUs (AMD EPYC)."]}